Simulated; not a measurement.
{"formula": "ZnTiO3", "space_group": "R-3c", "property": "Seebeck coefficient against doping and temperature", "of": {"carriers": "electrons"}, "method": {"name": "Boltzmann equation at a constant relaxation time, on HSE06's bands with spin–orbit coupling, as our own script fitted them to its levels and r²SCAN's", "program": "The DFT code and BoltzTraP2 26.3.1", "known_error": "In our only tests with gaps over 1 eV in r²SCAN, on three oxides and TiCoSb, whose gaps reach 2.2 eV, it fell short of all 14 measured coefficients, typically by a third."}, "notes": ["BoltzTraP2 interpolated the bands from 358 k-points that symmetry leaves distinct, and misses further points near the edges by about 2 meV.", "Each mass is that of one parabolic band with as many electrons and the same conductivity or Seebeck coefficient.", "The values without an axis are for grains of all orientations side by side.", "While one sign of carrier conducts, the coefficient depends on how the relaxation time changes with energy, and not on its length. The second set of values has scattering in proportion to the density of states, which in doped crystals missed measurements by more, nearly always falling short, and sometimes had the wrong sign.", "Doping only moves the Fermi level in the static crystal's bands, which is crude at 10²¹ per cm³. Phonon drag and polarons are left out, and whether the crystal can be so doped or so heated isn't calculated.", "The remaining notes are on the crystal's structure and ground state.", "The gap in r²SCAN is typically 20 to 30% too narrow, by our tests."], "caution": "Some of these results are doubtful; see the notes after them.", "values": {"net_doping_per_cm3": [1e+18, 1e+19, 1e+20, 1e+21], "seebeck_coefficient_microvolt_per_K": {"300 K": [-711, -513, -317, -135], "600 K": [-786, -588, -390, -195], "900 K": [-824, -625, -427, -230]}, "seebeck_coefficient_with_scattering_by_density_of_states_microvolt_per_K": {"300 K": [-654, -456, -265, -113], "600 K": [-756, -558, -361, -175], "900 K": [-799, -600, -402, -208]}, "seebeck_coefficient_by_axis_microvolt_per_K": {"a": {"300 K": [-712, -514, -318, -136], "600 K": [-788, -590, -392, -198], "900 K": [-827, -628, -430, -233]}, "c": {"300 K": [-710, -511, -315, -132], "600 K": [-782, -584, -386, -191], "900 K": [-819, -621, -423, -226]}}, "conductivity_over_relaxation_time_1e18_per_ohm_m_s": {"300 K": [0.023, 0.23, 2.3, 22], "600 K": [0.021, 0.21, 2.1, 21], "900 K": [0.02, 0.2, 2.0, 19]}, "conductivity_over_relaxation_time_by_axis_1e18_per_ohm_m_s": {"a": {"300 K": [0.02, 0.2, 2.0, 19], "600 K": [0.019, 0.19, 1.8, 18], "900 K": [0.017, 0.17, 1.7, 17]}, "c": {"300 K": [0.03, 0.3, 3.0, 28], "600 K": [0.027, 0.27, 2.7, 26], "900 K": [0.024, 0.24, 2.4, 24]}}, "fermi_level_above_the_conduction_band_bottom_eV": {"300 K": [-0.15, -0.09, -0.02, 0.06], "600 K": [-0.35, -0.23, -0.11, 0.03], "900 K": [-0.57, -0.39, -0.21, -0.02]}, "conductivity_mass_in_electron_masses": {"300 K": [1.2, 1.2, 1.2, 1.3], "600 K": [1.3, 1.3, 1.3, 1.4], "900 K": [1.4, 1.4, 1.4, 1.5]}, "seebeck_mass_in_electron_masses": {"300 K": [5.4, 5.4, 5.4, 5.3], "600 K": [4.8, 4.8, 4.8, 4.6], "900 K": [4.3, 4.3, 4.3, 4.1]}, "highest_power_factor_over_relaxation_time_1e10_W_per_m_K2_s": {"300 K": 41, "600 K": 78, "900 K": 100}, "doping_at_that_power_factor_per_cm3": {"300 K": 8e+20, "600 K": 1e+21, "900 K": 1e+21}, "seebeck_coefficient_at_that_power_factor_microvolt_per_K": {"300 K": -155, "600 K": -195, "900 K": -230}, "gap_of_these_bands_eV": 4.0}, "structure": {"cell": {"a": 5.123, "c": 13.504}, "sites": [["Zn", "6a", 0, 0, 0.25], ["Ti", "6b", 0, 0, 0], ["O", "18e", 0.376, 0, 0.25]], "relaxed_in": "r²SCAN", "starting_structure": "a guess, made by putting other elements into a known structure and scaling its cell"}, "ground_state": {"method": "r²SCAN", "program": "dft", "energy_above_hull_meV_per_atom": 67, "magnetic_order": "none"}, "notes_on_the_results": {"notes": ["The bands are r²SCAN's, corrected by a fit to HSE06's own levels at 63 k-points. Near the edges the fit misses a point that is left out of it by about 14 meV, on average.", "The bands have a gap of 4.00 eV, against a gap of 2.77 eV in r²SCAN with spin–orbit coupling.", "Within 0.3 eV of their bottom, the conduction bands have minima at the zone-boundary point k = (0, 0.5, 1) (3 valleys), at Γ (one valley, 0.01 eV higher), at Γ (one valley, 0.05 eV higher) and at Γ (one valley, 0.07 eV higher). Here k is in the reciprocal axes of the conventional cell. Near the valence band's top the fit misses one of HSE06's own levels by 39 meV. Valleys with a barrier of under 15 meV between them count as one.", "The highest power factor is sought among the dopings of 10¹⁷ to 10²¹ per cm³ that give the coefficient the carriers' own sign, and leave the Fermi level within 0.5 eV of the gap. At 600 and 900 K it is still rising at one of those limits.", "The remaining notes are on the crystal's structure and ground state.", "Another structure of this formula, one from the Materials Project in space group R-3, lies 58 meV per atom below the crystal."]}, "run_times": {"this_property": ["r²SCAN+SOC single point with band energies, 5 runs (10 atoms, 108 k-points): from 7 s (bands at 49 k-points) to 12 s (bands at 101 k-points) on 16 vCPUs (AMD EPYC), summing to 49 s.", "r²SCAN+SOC single point with band energies (10 atoms, 108 k-points, bands at 10 k-points): 15 s on 4 vCPUs (AMD EPYC).", "Gaussian-process model of a hybrid's correction to the bands, 4 runs: 2 to 4 s each on 4 vCPUs (Intel Xeon), summing to 10 s.", "HSE06+SOC single point with band energies, 3 runs (10 atoms, 50 k-points, light settings): from 55 s to 63 s (both of those: bands at 16 k-points) on 16 vCPUs (AMD EPYC), summing to 3.0 min.", "BoltzTraP2, band interpolation and Boltzmann transport (10 atoms, 11 bands, 358 irreducible k-points): 10 s on 4 vCPUs (Intel Xeon).", "BoltzTraP2, band interpolation and search for valleys (10 atoms, 11 bands, 358 irreducible k-points): 4 s on 4 vCPUs (Intel Xeon).", "Together these used 64 vCPU-minutes."]}}